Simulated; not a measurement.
{"formula": "Ba6SrMg2", "space_group": "C2/m", "property": "magnetic ground state among collinear orders", "method": {"name": "r²SCAN", "program": "dft", "known_error": "On metals with no moment on V to Ni or in an f shell in our tests, it told rightly whether a magnet has a net moment or is an antiferromagnet in 4 of 7, gave moments to 7 of 18 that have no magnetic order, and made weak magnets' moments several times too large. Its competing phases and elements may have used any of our builds. Put on one zero, their energies agreed within 0.13 meV per atom in nine of ten, but about one magnetic run in fifty ended in another state."}, "notes": ["The moments are spins alone, and a site's is that within a sphere whose radius is about 0.4 of its atom's shortest bond.", "A label such as Ba1 counts that element's sites, in the structure's order."], "caution": "Some of these results are doubtful; see the notes after them.", "structure": {"cell": {"a": 15.094, "b": 4.494, "c": 15.132, "beta": 108.92}, "sites": [["Ba", "4i", 0.0223, 0, 0.3339], ["Ba", "4i", 0.3054, 0, 0.4013], ["Ba", "4i", 0.3068, 0, 0.1241], ["Sr", "2a", 0, 0, 0], ["Mg", "4i", 0.3597, 0, 0.7982]], "relaxed_in": "r²SCAN", "starting_structure": "a calculated one from the Alexandria database"}, "values": {"magnetic_order": "antiferromagnetic", "kind_of_order_is_decided_in_this_method": true, "net_moment_μB_per_formula_unit": 0.0}, "ground_state": {"method": "r²SCAN", "program": "dft", "energy_above_hull_meV_per_atom": 39}, "notes_on_the_results": {"notes": ["By their coarse meshes of k-points, the list's energies can be several meV off.", "Spins are opposed in all of the Ba3–Ba3 pairs at 4.23 Å and in none of the Ba1–Ba3 pairs at 4.36 Å. DFT often gives a metal weak moments that the real one lacks, so this one's may not be real.", "This is the lowest state found from 13 collinear starts. The list's distances and energies, per magnetic atom, are from rougher runs with fewer k-points, on the structure relaxed from parallel spins. With the two compared states relaxed and with the full k-points, this state lies 16.4 meV per magnetic atom below parallel spins. Most of the moment lies outside the spheres of the atoms that count as magnetic, so these energies aren't couplings between those atoms' spins. The list leaves out further states, from +8.5 up. The atoms that count as magnetic here are 2/3 of the Ba."]}}